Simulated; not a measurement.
{"formula": "RbKSiS3", "space_group": "C2/m", "property": "spin–orbit splittings at the band edges", "method": {"name": "r²SCAN with spin–orbit coupling", "program": "dft", "known_error": "In our tests on 11 semiconductors with no atom heavier than tellurium, r²SCAN's split-off energies were typically 5% under the measured ones (in Carrier and Wei, arXiv:cond-mat/0403409), while its gaps are usually too narrow, and its spin splittings have had only one test against measurement (Sakano et al., arXiv:1205.3005)."}, "notes": ["The bands, and so the gap, were made self-consistent with spin–orbit coupling, with no atom moved.", "The crystal has an inversion, which with time reversal keeps every level twofold, so no band's spins are split.", "Coordinates of k are in the reciprocal axes of the conventional cell.", "The remaining notes are on the crystal's structure and ground state.", "The gap in r²SCAN+rVV10 is typically 20 to 30% too narrow, by our tests."], "structure": {"cell": {"a": 13.04, "b": 6.716, "c": 9.428, "beta": 126.42}, "sites": [["Rb", "4i", 0.1966, 0, 0.8143], ["K", "4i", 0.4188, 0, 0.6373], ["Si", "4i", 0.1199, 0, 0.1841], ["S", "4g", 0, 0.2411, 0], ["S", "4i", 0.1171, 0, 0.4012], ["S", "4i", 0.2977, 0, 0.2332]], "relaxed_in": "r²SCAN+rVV10", "starting_structure": "a calculated one, made by putting other elements into a structure from the Materials Project or the Crystallography Open Database and relaxing it with the learned potential PET-OMat"}, "values": {"r²SCAN_gap_without_the_coupling_eV": 3.18, "r²SCAN_gap_with_the_coupling_eV": 3.18, "valence_top_at": "Γ", "conduction_bottom_at": "zone-boundary point k = (1, 0, −0.5)", "valence_spin_splitting_meV": 0, "valence_spin_splitting_coefficient_α_eV_Å": 0, "conduction_spin_splitting_meV": 0, "conduction_spin_splitting_coefficient_α_eV_Å": 0}, "ground_state": {"method": "r²SCAN+rVV10", "program": "dft", "energy_above_hull_meV_per_atom": 0, "magnetic_order": "none"}, "notes_on_the_results": {"notes": ["Without the coupling, neither edge is a threefold level that lies clear of the other bands, so no split-off energy is given."]}, "run_times": {"this_property": ["r²SCAN single point, 2 runs (12 atoms): 10 s (36 k-points) and 18 s (120 k-points) on 4 vCPUs (Intel Xeon).", "r²SCAN single point with band energies (12 atoms, 36 k-points, bands at 76 k-points): 8 s on 16 vCPUs (Intel Xeon).", "r²SCAN single point with band energies, 2 runs (12 atoms, 36 k-points, bands at 22 k-points): 16 to 17 s each on 4 vCPUs (Intel Xeon).", "r²SCAN+SOC single point with band energies (12 atoms, 36 k-points, with a search for the band edges over many further k-points): 9 s on 16 vCPUs (Intel Xeon).", "Together these used 8.6 vCPU-minutes."]}}